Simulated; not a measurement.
{"formula": "Sr2Pb2GdCu3O8", "space_group": "P4/mmm", "property": "refractive index and optical absorption", "method": {"name": "r²SCAN by independent particles, moved to HSE06's gap, without excitons, local fields, phonons or spin–orbit coupling", "program": "dft", "known_error": "In our test on PbTe, whose gap spin–orbit coupling nearly closes, this method falsely made it a solar cell of 28% efficiency."}, "notes": ["Spin–orbit coupling, which is left out, may change the gap and this spectrum.", "The onsets share the error of HSE06's gap. In our tests on 44 magnetic insulators of 3d metals, HSE06 missed the measured gap, mostly an edge of absorption, by 0.7 eV on average, and was usually too wide.", "The remaining notes are on the crystal's structure and ground state.", "r²SCAN binds monovalent Cu in oxides too weakly against divalent Cu and the metal, by about 0.1 eV for each Cu atom in our test against measurement. So it makes Cu₂O unstable against CuO and Cu, though the real one is stable.", "With spin–orbit coupling a gap in r²SCAN is usually too narrow, so it needn't be nearer the real one than the gap without.", "r²SCAN can choose the wrong magnetic order, or give one to a crystal that really has none."], "caution": "Some of these results are doubtful; see the notes after them.", "values": {"refractive_index_at_long_wavelengths": 2.43, "electronic_permittivity": 5.91, "refractive_index_at_589_nm": 2.68, "refractive_index_at_589_nm_by_polarisation": {"across c": 2.77, "along c": 2.49}, "birefringence_at_long_wavelengths": 0.165, "birefringence_at_589_nm": 0.27, "abbe_number": null, "onset_of_direct_absorption_at_1_per_μm_eV": 2.27, "onset_above_band_gap_eV": 0.03, "onset_of_direct_absorption_at_10_per_μm_eV": 2.92, "direct_absorption_at_589_nm_per_μm": 0, "efficiency_of_an_ideal_solar_cell_0.5_μm_thick_by_direct_absorption_percent": 15.1}, "structure": {"cell": {"a": 3.816, "c": 15.814}, "sites": [["Sr", "2g", 0, 0, 0.2211], ["Pb", "2h", 0.5, 0.5, 0.3873], ["Gd", "1a", 0, 0, 0], ["Cu", "1b", 0, 0, 0.5], ["Cu", "2h", 0.5, 0.5, 0.1053], ["O", "2g", 0, 0, 0.3836], ["O", "2h", 0.5, 0.5, 0.2511], ["O", "4i", 0, 0.5, 0.0944]], "relaxed_in": "r²SCAN", "starting_structure": "a calculated one from the Materials Project"}, "ground_state": {"method": "r²SCAN", "program": "dft", "energy_above_hull_meV_per_atom": 11, "magnetic_order": "antiferromagnetic"}, "notes_on_the_results": {"notes": ["Spin–orbit coupling takes much of r²SCAN's gap, so this spectrum, which lacks it, may be far from the real one.", "Every transition is moved up by 1.64 eV, which makes the least direct gap 2.24 eV, as in HSE06. That is also its band gap.", "The transition across r²SCAN's least direct gap is weak: its Kane energy 2|p|²/m is 0.07 eV, as a mean over polarisations (0.00 across c and 0.22 along c). Several states lie at each end, and the Kane energy is summed over those at one end. The first transition at that point whose mean Kane energy is 1 eV or more lies 1.37 eV higher.", "Some polarisation reaches 1 per μm at 2.24 eV, and at 2.55 eV all of them do, a spread of 0.32 eV. By axis, it is first reached at 2.55 eV across c and 2.24 eV along c.", "Up to 9 eV, the mean ε₂, smoothed, has peaks of 7.8 at 3.0 eV, 7.6 at 5.3 eV and 4.4 at 8.6 eV.", "The mean index rises by 0.2816 from 656 to 486 nm, for an Abbe number of 6.0, which doesn't count, since the crystal absorbs at or near those wavelengths.", "Sunlight (AM1.5G) offers 10.0 mA/cm² above the band gap of 2.24 eV, of which a film 500 nm thick on a mirror, with no reflection at its front, absorbs 8.5. With only the radiative loss of a perfect absorber with that gap, a film's efficiency would be 15.1%. That is as uncertain as the absorption near the edge.", "The shift exceeds the gap that it corrects, so the strength of the absorption near the edge is uncertain. Where that absorption is strong, the index is uncertain too, even at long wavelengths. In a magnet one shift for all transitions is crude, and those within an ion's own shell, which colour many such crystals, are missing. With Pb, spin–orbit coupling could lower the edge by anything from almost nothing to about 1.2 eV, depending on which states form it. If p, d or f levels of Pb form a band edge, spin–orbit coupling mixes them, which can brighten a weak or forbidden transition, though not one that parity forbids, and can shrink the spread between polarisations. r²SCAN misplaces the f levels of Gd, so the transitions from or to them are unreliable.", "The remaining notes are on the crystal's structure and ground state.", "Without a U, the gap in r²SCAN of a compound with moments on an open d shell can be several times too narrow."]}, "run_times": {"this_property": ["HSE06 single point with band energies (32 atoms, 16 k-points, bands at 3 k-points, spin-polarised): 1.9 min on 16 vCPUs (AMD EPYC).", "r²SCAN single point with independent-particle optics, 2 runs (32 atoms, 100 k-points, spin-polarised): 86 s (1 k-point for the optics, 86 empty bands) and 30 min (142 empty bands) on 16 vCPUs (AMD EPYC).", "Together these used 8.8 vCPU-hours."]}}